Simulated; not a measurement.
{"formula": "Rb3Sn4Br12", "space_group": "Im-3", "property": "orbital make-up of the electronic states", "method": {"name": "r²SCAN+rVV10, with Löwdin's projections of the states", "program": "our DFT code", "known_error": "In our tests on 61 crystals, our DFT code and VASP agreed within 0.05 eV on a centre and 1 point on a share nine times in ten, but another choice of orbitals often changes a share by 10 to 60% of itself, and typically moves a centre by 0.1 eV, or by 0.3 for an early metal's d and 0.7 for a metal's p."}, "notes": ["Our DFT code projects the states on free atoms' orbitals, made orthogonal by Löwdin's method, and our own script averages over energy, so counts and shares are approximate.", "A shell's centre is the mean energy of the middle 80% of its filled states, over all its element's atoms, and its marks are the means around their 10% and 90% points. Its count includes its share of the bonds, so a formally empty shell has one too.", "Energies are from the Fermi level, and states are counted down to −17 eV. A shell may have gaps between its marks, so its centre is a mean and needn't be a level. Weight in a distant band can pull a mark far out, and the centre too.", "Densities of states are of both spins, and are converged to about 5%, except beside narrow peaks and in dips. Those at the Fermi level are averaged over about 0.1 eV, so beside a steep edge they take in its tail.", "The empty d shell of Rb isn't projected on, though those of Ca, Sr and Ba are. So the other atoms' figures take in part of that weight, and can read up to about a fifth higher than they would beside one of those three.", "The rest of the states lies in shells that aren't named, such as most elements' outer s, or in no orbital, as between the atoms. Most metals' empty p shells aren't projected on, so their neighbours' counts and shares take in part of that weight.", "These states are calculated without spin–orbit coupling, which would split Br 4p, Rb 4p and Sn 5p."], "caution": "The crystal's structure or ground state is in some doubt; see the notes after the results.", "structure": {"cell": {"a": 11.278}, "sites": [["Rb", "6b", 0, 0.5, 0.5], ["Sn", "8c", 0.25, 0.25, 0.25], ["Br", "24g", 0, 0.2256, 0.2836]], "relaxed_in": "r²SCAN+rVV10", "starting_structure": "a calculated one from the Alexandria database"}, "values": {"filled_shells": {"Rb 4p": {"electrons_per_atom": 6.0, "centre_eV": -10.83, "lower_mark_eV": -10.9, "upper_mark_eV": -10.8}, "Sn 5s": {"electrons_per_atom": 1.8, "centre_eV": -5.7, "lower_mark_eV": -9.4, "upper_mark_eV": -0.6}, "Sn 5p": {"electrons_per_atom": 1.6, "centre_eV": null, "lower_mark_eV": null, "upper_mark_eV": -2.0}, "Br 4p": {"electrons_per_atom": 5.4, "centre_eV": -2.73, "lower_mark_eV": -4.7, "upper_mark_eV": -1.8}}, "states_at_the_fermi_level_per_eV_per_atom": 0.14, "mean_states_per_eV_per_atom_in_ranges_from_the_fermi_level": {"−1.5 to 0 eV": 0.21, "−0.3 to 0 eV": 0.16, "0 to 0.3 eV": 0.11, "0 to 1.5 eV": 0.035}, "shares_at_the_fermi_level_percent": {"Br 4p": 51, "Sn 5s": 33, "Sn 5p": 11, "the rest": 4}, "states_at_the_fermi_level_per_eV_per_atom_of_its_element": {"Sn 5s": 0.23, "Sn 5p": 0.074, "Br 4p": 0.11}}, "ground_state": {"method": "r²SCAN+rVV10", "program": "our DFT code", "energy_above_hull_meV_per_atom": 69, "magnetic_order": "none"}, "notes_on_the_results": {"notes": ["Part of Sn 5p lies far down, among the s bands, which pull its lower mark down to −15.1 eV, and can pull its centre too, which comes out at −5.52 eV, so neither is given as a value.", "Within 1.5 eV of the Fermi level the density of states, per eV and atom and averaged over about 0.1 eV, is highest (0.29) at −0.85 eV. Within 1.5 eV of the Fermi level it is lowest (0.000) at the upper end of that range.", "The remaining notes are on the crystal's structure and ground state.", "In our runs, under 1% of the halogen-rich crystals that began from a measured structure were metals without moments. So the real crystal may distort, split its valences or take moments, and have a gap, though HSE06 seldom opened one in such a metal's own structure."]}, "run_times": {"this_property": ["Our DFT code, r²SCAN+rVV10 single point with density of states (19 atoms, 5×5×5 k-mesh, 9×9×9 k-mesh for the density of states): 48 s on 16 vCPUs (Intel Xeon)."]}}